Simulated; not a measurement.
{"formula": "Sc4Co2PtZn", "space_group": "R-3m", "property": "magnetic ground state among collinear orders", "method": {"name": "r²SCAN", "program": "dft", "known_error": "On metals of V to Ni other than oxides and halides in our tests, it told rightly whether a magnet has a net moment or is an antiferromagnet in 82 of 96, made strong magnets' net moments 14% too large on average, and gave moments to 13 of 22 that have no magnetic order. Its competing phases and elements may have used any of our builds. Put on one zero, their energies agreed within 0.13 meV per atom in nine of ten, but about one magnetic run in fifty ended in another state."}, "notes": ["The moments are spins alone, and a site's is that within a sphere whose radius is about 0.4 of its atom's shortest bond.", "A label such as Sc1 counts that element's sites, in the structure's order.", "The values with spin–orbit coupling rest on a further run, with no atom moved and the spins started along c. All the others leave it out.", "r²SCAN puts the magnetic metals Cr, Fe and Co too low in energy beside many of their compounds, so one that has been made can seem unstable, most of all where that element is among its competing phases.", "Plain r²SCAN's moments in the antiferromagnetic metals that we tested were about right where the measured ones are large, but 1 to 2 μB too high where those are about 2 μB or less. Plain r²SCAN also gives moments, small or large, to many metals that have no magnetic order."], "caution": "Some of these results are doubtful; see the notes after them.", "values": {"magnetic_order": "antiferromagnetic", "kind_of_order_is_decided_in_this_method": true, "net_moment_μB_per_formula_unit": 0.0, "site_moments_μB": {"Sc1": [0.08, -0.08], "Co": [1.5, -1.5], "Pt": [0.05, -0.05]}, "with_spin_orbit": {"sizes_of_spin_moments_μB": {"Co": 1.5}}, "without_it_on_the_same_k_points": {"sizes_of_spin_moments_μB": {"Co": 1.5}}, "list_of_orders": [{"order": "the ground state's order (spins opposed in 5/9 of the Co–Co pairs at 4.56 Å and 2/3 at 4.60 Å)", "energy_meV_per_magnetic_atom": -17.8}, {"order": "spins opposed in 1/3 of the Co–Co pairs at 4.56 Å and none at 4.60 Å", "energy_meV_per_magnetic_atom": -15.5}, {"order": "parallel spins", "energy_meV_per_magnetic_atom": 0}, {"order": "spins opposed in 2/3 of the Co–Co pairs at 4.56 Å and 2/3 at 4.60 Å", "energy_meV_per_magnetic_atom": 31}]}, "structure": {"cell": {"a": 4.567, "c": 22.469}, "sites": [["Sc", "6c", 0, 0, 0.1241], ["Sc", "6c", 0, 0, 0.3745], ["Co", "6c", 0, 0, 0.2494], ["Pt", "3a", 0, 0, 0], ["Zn", "3b", 0, 0, 0.5]], "relaxed_in": "r²SCAN", "starting_structure": "a calculated one from the Alexandria database"}, "ground_state": {"method": "r²SCAN", "program": "dft", "energy_above_hull_meV_per_atom": 21}, "notes_on_the_results": {"notes": ["By their coarse meshes of k-points, the list's energies can be several meV off.", "Spins are opposed in 5/9 of the Co–Co pairs at 4.56 Å and in 2/3 at 4.60 Å. The spins form (101) layers 2.0 Å apart, two up and two down.", "This is the lowest state found from nine collinear starts. The list's distances and energies, per Co, are from rougher runs with fewer k-points, on the structure relaxed from parallel spins. With the full k-points, and relaxed only where that promised a gain, this state lies 17.2 meV per Co below parallel spins. Relaxing this order promised next to no gain, so its structure is the one to which the parallel start relaxed. The list leaves out further states, from +61 up."]}}